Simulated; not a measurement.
{"formula": "Ba3Sb2O", "space_group": "Pbam", "property": "band gap", "method": {"name": "HSE06, without phonons or spin–orbit coupling, but for the values that name the coupling", "program": "dft"}, "notes": ["HSE06's band edges were sought on its k-mesh, at points where the ground state's bands lie at or near their edges, and where its own levels pointed to a narrower gap. So a place that symmetry doesn't fix is usually taken from those bands, and is only rough.", "The change that spin–orbit coupling makes to the gap is from HSE06 made self-consistent with it.", "In our tests on 16 gaps under 4 eV, HSE06 with the coupling was 0.2 eV narrower than measured on average, and it can be 1 eV narrower in an ionic crystal.", "Coordinates of k are in the reciprocal axes of the conventional cell."], "values": {"band_gap_eV": 0.95, "gap_type": "indirect", "valence_top_at": "Γ", "conduction_bottom_at": "near k = (0.31, 0.44, 0.01)", "least_direct_gap_eV": 1.04, "least_direct_gap_at": "near k = (0.15, 0.46, 0)", "band_gap_with_spin_orbit_eV": 0.89, "least_direct_gap_with_spin_orbit_eV": 1.0}, "structure": {"cell": {"a": 12.45, "b": 12.689, "c": 5.087}, "sites": [["Ba", "4g", 0.0289, 0.1734, 0], ["Ba", "4g", 0.1812, 0.5157, 0], ["Ba", "4h", 0.2445, 0.7391, 0.5], ["Sb", "4h", 0.0121, 0.3879, 0.5], ["Sb", "4h", 0.1121, 0.9785, 0.5], ["O", "4g", 0.2299, 0.1942, 0]], "relaxed_in": "r²SCAN+rVV10", "starting_structure": "a measured one from the Crystallography Open Database"}, "ground_state": {"method": "r²SCAN+rVV10", "program": "dft", "energy_above_hull_meV_per_atom": 0, "band_gap_eV": 0.66, "band_gap_with_spin_orbit_eV": 0.61, "magnetic_order": "none"}, "notes_on_the_results": {"notes": ["At their nearest, the two edges' k-points lie 0.27 Å⁻¹ apart."], "on_the_method": {"known_error": "In our tests on 27 semiconductors to which it gave under 1 eV, HSE06 missed the measured gap by 0.2 eV on average."}}, "run_times": {"this_property": ["HSE06 single point with band energies (24 atoms, 8 k-points, bands at 4 k-points): 33 s on 32 vCPUs (AMD EPYC).", "HSE06 single point with band energies (24 atoms, 4 k-points, bands at 2 k-points): 27 s on 16 vCPUs (AMD EPYC).", "HSE06+SOC single point with band energies (24 atoms, 4 k-points, bands at 2 k-points): 2.6 min on 32 vCPUs (AMD EPYC).", "Together these used 1.8 vCPU-hours."]}}